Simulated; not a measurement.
{"formula": "Rb3Np3ZrS8", "space_group": "R-3m", "property": "electric field gradients and quadrupole couplings", "method": {"name": "r²SCAN+rVV10", "program": "dft", "known_error": "In our tests on 74 crystals, none a known magnet or with a U, 83 quadrupole couplings lay typically 10% from the measured ones, but small ones can be far off, and in four salts with nearly degenerate d orbitals Fe's Mössbauer splittings were mostly 1.6 to 3 times too large."}, "notes": ["The gradients are for atoms at rest. Vzz is the tensor's principal value of largest size. A coupling is the size of eQVzz/h, for the isotope's tabulated quadrupole moment Q (Stone, IAEA, INDC(NDS)-0833, 2021). A site's number counts its element's sites in the structure's order.", "Spin–orbit coupling is left out, which can move the gradients at and beside Np. In our tests it moved some heavy elements' by next to nothing, and Bi's in Bi₂Se₃ by over half.", "The gradients are those of the magnetic state, whose order, uneven filling of the orbitals or slight distortion can give a site a gradient or an asymmetry that the structure's symmetry forbids. Where it makes a site's atoms differ, the largest is given. An NQR line leaves out the hyperfine field of that order, which would split it.", "The remaining notes are on the crystal's structure and ground state.", "A partly filled 5f shell has several states in r²SCAN, and a calculation can end in one that is up to 0.1 eV per atom above the lowest, with another gap and another ranking of the magnetic orders.", "The ground state's moments on neptunium are the spins alone, without the orbital moments that spin–orbit coupling brings. The real moments on neptunium, and their order, may be quite different, or they may vanish.", "r²SCAN puts the filled 5f levels of neptunium too high and the empty ones too low, so the real gap may be much wider than r²SCAN's.", "With spin–orbit coupling a gap in r²SCAN+rVV10 is usually too narrow, so it needn't be nearer the real one than the gap without.", "r²SCAN+rVV10 can choose the wrong magnetic order, or give one to a crystal that really has none."], "caution": "The crystal's structure or ground state is in some doubt; see the notes after the results.", "structure": {"cell": {"a": 8.099, "c": 23.141}, "sites": [["Rb", "9d", 0.5, 0, 0.5], ["Np", "9e", 0.5, 0, 0], ["Zr", "3a", 0, 0, 0], ["S", "6c", 0, 0, 0.2678], ["S", "18h", 0.1555, 0.8445, 0.062]], "relaxed_in": "r²SCAN+rVV10", "starting_structure": "a calculated one from the Alexandria database"}, "values": {"sites": {"Rb": {"Vzz_1e21_V_per_m2": -6.29, "asymmetry": 0.29, "Vzz_axis": "along c", "isotope": "87Rb", "quadrupole_coupling_size_MHz": 20.3, "highest_NQR_line_MHz": 10.3}, "Np": {"Vzz_1e21_V_per_m2": null}, "Zr": {"Vzz_1e21_V_per_m2": 0.93, "asymmetry": 0.0, "isotope": "91Zr", "quadrupole_coupling_size_MHz": 3.94, "highest_NQR_line_MHz": 1.18}, "S1": {"Vzz_1e21_V_per_m2": 1.43, "asymmetry": 0.0, "isotope": "33S", "quadrupole_coupling_size_MHz": 2.4, "highest_NQR_line_MHz": 1.2}, "S2": {"Vzz_1e21_V_per_m2": 1.7, "asymmetry": 0.6, "isotope": "33S", "quadrupole_coupling_size_MHz": 2.85, "highest_NQR_line_MHz": 1.51}}}, "ground_state": {"method": "r²SCAN+rVV10", "program": "dft", "energy_above_hull_meV_per_atom": 12, "magnetic_order": "ferromagnetic", "kind_of_order_is_decided_in_this_method": false}, "notes_on_the_results": {"notes": ["In 10²¹ V/m², Vzz comes out as +21.7 (asymmetry 0.05) at Np. That isn't given as a value, since the f shell may be partly filled, and this calculation can't be relied on for which of its orbitals are filled.", "The remaining notes are on the crystal's structure and ground state.", "The magnetic order is undecided, since the lowest states are too close to rank with confidence.", "The gap depends on the order: in r²SCAN+rVV10 and on the same k-points, another state, with opposed spins and no net moment, has a gap that is 0.09 eV wider."]}, "run_times": {"this_property": ["r²SCAN+rVV10 single point with electric field gradients (15 atoms, 100 k-points, spin-polarised): 93 s on 16 vCPUs (Intel Xeon)."]}}